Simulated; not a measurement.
{"formula": "Fe5Rh6Zn", "space_group": "Immm", "property": "Bader charges", "method": {"name": "r²SCAN, with Bader's analysis of the density", "program": "our DFT code", "known_error": "In our tests on over 100 crystals, our DFT code's and VASP's mean charges of an element differed by 0.01 e in the median, and by about 0.3 e at most, in perchlorates, where our DFT code's match a calculation with all the electrons."}, "notes": ["A Bader charge is not an oxidation state: in a salt it's usually smaller, and in an alloy it also counts how the atoms share the space.", "Our own script averages the atoms' charges, and gives any maximum of the density on a bond between two like atoms of a non-metal or metalloid to those atoms.", "Electrons between the atoms, as in an electride, count as an atom's unless the density has a maximum there.", "The remaining notes are on the crystal's structure and ground state.", "r²SCAN puts the magnetic metals Cr, Fe and Co too low in energy beside many of their compounds, so one that has been made can seem unstable, most of all where that element is among its competing phases.", "r²SCAN can give a metal moments that are too large, or that the real one lacks, and can choose the wrong order."], "caution": "The crystal's structure or ground state is in some doubt; see the notes after the results.", "structure": {"cell": {"a": 4.237, "b": 5.972, "c": 12.701}, "sites": [["Fe", "2a", 0, 0, 0], ["Fe", "4i", 0, 0, 0.3346], ["Fe", "4j", 0.5, 0, 0.1664], ["Rh", "4h", 0, 0.2533, 0.5], ["Rh", "8l", 0, 0.2483, 0.1684], ["Zn", "2d", 0.5, 0, 0.5]], "relaxed_in": "r²SCAN", "starting_structure": "a calculated one from the Alexandria database"}, "values": {"mean_charges_e": {"Fe": 0.7, "Rh": -0.65, "Zn": 0.4}, "mean_basin_volumes_Å3": {"Fe": 10.2, "Rh": 16.5, "Zn": 10.7}}, "ground_state": {"method": "r²SCAN", "program": "our DFT code", "energy_above_hull_meV_per_atom": 3, "magnetic_order": "ferromagnetic"}, "notes_on_the_results": {"notes": ["The remaining notes are on the crystal's structure and ground state.", "The ground state leaves out spin–orbit coupling, which is strong on Rh, and can change or remove the moments, and with them the order and any gap."]}, "run_times": {"this_property": ["Our DFT code, r²SCAN single point with Bader charges (12 atoms, 540 k-points, spin-polarised): 46 s on 16 vCPUs (AMD EPYC)."]}}